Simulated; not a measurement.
{"formula": "BaAu4Si2", "space_group": "Cmmm", "property": "relaxed structure and formation energy", "method": {"name": "r²SCAN", "program": "dft", "known_error": "On alloys and other crystals with few anions or none in our tests, it missed measured formation enthalpies by 0.05 eV per atom and volumes by 1.5% on average. Its competing phases and elements may have used any of our builds. Put on one zero, their energies agreed within 0.13 meV per atom in nine of ten, but about one magnetic run in fifty ended in another state."}, "notes": ["A learned potential took the relaxation's first steps, and DFT finished it. No distortion of lower symmetry was looked for, except any that an order of spins or orbitals brings, so the crystal may be unstable against one.", "The values with spin–orbit coupling rest on a further run, with no atom moved. All the others leave it out.", "The hull is built from a list of measured and predicted phases of these elements, in the same method. Most of those were relaxed by a learned potential and then loosely by DFT, which in a few left the potential's cell as it was.", "In our tests the cohesive energies of 22 transition metals missed by 0.4 eV per atom on average, and a compound carries its elements' errors in proportion.", "The states at the Fermi level are averaged over about 0.1 eV.", "A label such as Au1 counts that element's sites, in the structure's order.", "The formation energy is relative to bcc Ba, fcc Au and diamond Si.", "Our list of phases has no other structure of this formula, so none was compared."], "structure": {"cell": {"a": 4.567, "b": 13.489, "c": 4.637}, "sites": [["Ba", "2a", 0, 0, 0], ["Au", "4i", 0, 0.3232, 0], ["Au", "4j", 0, 0.1804, 0.5], ["Si", "4j", 0, 0.4007, 0.5]], "relaxed_in": "r²SCAN", "before_relaxation": {"source": "a calculated one from the Alexandria database", "space_group": "Cmmm", "cell": {"a": 4.586, "b": 13.648, "c": 4.675}, "sites": [["Ba", "2a", 0, 0, 0], ["Au", "4i", 0, 0.3242, 0], ["Au", "4j", 0, 0.1811, 0.5], ["Si", "4j", 0, 0.4023, 0.5]]}}, "values": {"formation_energy_eV_per_atom": -0.388, "energy_above_hull_meV_per_atom": 83, "cohesive_energy_eV_per_atom": 3.97, "band_gap_eV": 0.0, "states_at_fermi_level_per_eV_per_atom": 0.38, "unenhanced_sommerfeld_coefficient_mJ_per_K2_per_mol_of_atoms": 0.89, "density_g_per_cm3": 11.41, "volume_Å3_per_atom": 20.41, "magnetic_order": "none", "formation_energy_with_spin_orbit_eV_per_atom": -0.39, "band_gap_with_spin_orbit_eV": 0.0, "states_at_fermi_level_with_spin_orbit_per_eV_per_atom": 0.37, "dimensions_of_bonding": 3, "is_polar": false, "nearest_neighbours_Å": {"Au–Si": 2.53, "Ba–Au": 3.3}, "neighbours": {"Ba": "8 Au (4 at 3.30 and 4 at 3.36 Å) and 8 Si at 3.52 Å", "Au1": "2 Si at 2.54 Å (131° apart), 8 Au (2 at 3.01, 2 at 3.02 and 4 at 3.25 Å) and 2 Ba at 3.30 Å", "Au2": "3 Si (2 at 2.53 and 1 at 2.97 Å, the nearest two 129° apart), 8 Au (2 at 2.96, 2 at 3.01 and 4 at 3.25 Å) and 2 Ba at 3.36 Å", "Si": "5 Au (2 at 2.53, 2 at 2.54 and 1 at 2.97 Å), 1 Si at 2.68 Å and 4 Ba at 3.52 Å"}, "lowest_mixture_of_other_formulas": [{"formula": "BaAu5Si2", "space_group": "Pnma", "share_of_atoms": 0.571, "formation_energy_eV_per_atom": -0.442, "structure_is_by_analogy": true}, {"formula": "BaAu3Si", "space_group": "P4/nmm", "share_of_atoms": 0.357, "formation_energy_eV_per_atom": -0.612, "structure_is_from": "OQMD"}, {"formula": "Si", "share_of_atoms": 0.071}], "energy_above_that_mixture_meV_per_atom": 83}, "notes_on_the_results": {"notes": ["No lower state came from starting with parallel or opposed spins."]}, "run_times": {"relaxation_and_ground_state": ["The learned potential PET-MAD, first guess at the structure, which DFT may not use (7 atoms): 17 s on 4 vCPUs (AMD EPYC).", "r²SCAN single point, 10 runs (7 atoms): from 5 s (75 k-points, spin-polarised) to 16 s (216 k-points, spin-polarised, light settings) on 4 vCPUs (AMD EPYC), summing to 93 s.", "r²SCAN single point, 4 runs (14 atoms, spin-polarised, light settings): from 8 s (135 k-points) to 21 s (144 k-points) on 16 vCPUs, summing to 59 s.", "r²SCAN relaxation, 2 runs (7 atoms): 11 s (270 k-points, 6 steps) and 13 s (648 k-points, 5 steps) on 16 vCPUs (AMD EPYC).", "r²SCAN single point with band energies (7 atoms, 288 k-points, bands at 261 k-points): 8 s on 16 vCPUs (AMD EPYC).", "r²SCAN single point with density of states (7 atoms, 189 k-points, 1,512-point k-mesh for the density of states): 8 s on 16 vCPUs (AMD EPYC).", "r²SCAN+SOC single point with density of states (7 atoms, 189 k-points, 1,512-point k-mesh for the density of states): 21 s on 16 vCPUs (AMD EPYC).", "Together these used 39 vCPU-minutes."]}}